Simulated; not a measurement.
{"subject": "2H-MoSe₂ with I on 2.08% of the Se sites (6.7×10²⁰ cm⁻³)", "series": ["Dopants on 2.08% of the Se sites of 2H-MoSe₂ (6.7×10²⁰ cm⁻³)", "I on Se in 2H-MoSe₂"], "host": {"name": "2H-MoSe₂", "space_group": "P6_3/mmc", "conventional_vectors_ang": {"a": [3.305, 0.0, 0.0], "b": [-1.653, 2.863, 0.0], "c": [0.0, 0.0, 13.093]}, "about": "Its lattice was relaxed beforehand in our DFT code, with r²SCAN+rVV10. It's the bulk layered crystal, and not a monolayer. Where the cell has several layers, only one holds a dopant.", "conduction_edge_at": "0.54 of the way from Γ to K", "valence_edge_at": "Γ"}, "cell": {"about": "One neutral dopant in a periodic cell with the undoped lattice, so the dopants form an ordered array, all of them substitutional, with no pairs, clusters or compensating defects. It doesn't show whether so much can be dissolved, or how much of it would be active in a real sample. In particular, one neutral dopant can't form a negative DX centre by taking another's electron.", "formula": "Mo24Se47I", "nearest_dopants_apart_ang": 11.4, "vectors_ang": [[9.916, -5.725, 0.0], [0.0, -11.45, 0.0], [0.0, 0.0, -13.093]]}, "structure": {"method": "r²SCAN+rVV10 in VASP 6.6.1 (our patched build), on a k-mesh of 3×3×3, through Γ, with our own optimiser. PBEsol first relaxed 6 starts with no symmetry in a cell of 72 atoms: the dopant on its site, with its neighbours moved out or in, with a bond broken in either of two ways, and shaken. r²SCAN+rVV10 then relaxed the lowest few there, each with the symmetry that it nearly had, and the best once more with no symmetry and a bond stretched. A form with less symmetry is taken only if it's lower by about 0.03 eV. In r²SCAN+rVV10, a dopant whose valence differs from the replaced atom's began with a moment, and unless one is given lost it, or was lower without it. A hybrid's own relaxation, which wasn't run, might trap a carrier that this leaves free.", "site": "Se site, beside 3 Mo", "point_group": "3m", "keeps_the_site's_symmetry": true, "dopant's_move_ang": 0.27, "bonds_ang": ["Mo 2.754", "Mo 2.754", "Mo 2.754"], "the_replaced_atom's_bonds_ang": ["Mo 2.530", "Mo 2.530", "Mo 2.530"], "atoms_near_the_dopant_ang": ["I 0.000 0.000 0.000", "Mo 1.700 -0.982 1.931", "Mo -1.700 -0.982 1.931", "Mo 0.000 1.963 1.931", "Se 1.673 -2.895 0.275", "Se 1.671 2.897 0.275", "Se 3.344 -0.002 0.275", "Se -3.344 -0.002 0.275", "Se -1.674 -2.895 0.275", "Se -1.671 2.897 0.275", "Se 0.000 0.000 3.537", "Se 1.662 -0.959 -2.975", "Se -1.662 -0.959 -2.975", "Se 0.000 1.919 -2.975"]}, "lattice_strain": {"method": "r²SCAN+rVV10 in VASP 6.6.1 (our patched build): the doped cell's stress, less the undoped cell's and corrected for the plane waves' cutoff and the forces left on its atoms, over the host's stiffness. This is the strain that would free the cell, to first order, averaged over the dopant's orientations. It includes the free carriers' own effect. The bands below are at the undoped lattice, and the gap's further change is the undoped host's under this strain, in r²SCAN+rVV10.", "known_error": "Against measured lattices, for 17 dopants in Si, Ge, diamond, GaAs, GaSb and two oxides, the median error in the strain over the dopants' density was 0.25 Å³, or 9%, with every sign right, which passed our check. In those oxides, Nb's in SrTiO₃ was 1% too large, and Sn's in In₂O₃ 37% too small. It has no layered host. ", "mean_linear_strain_percent": 0.165, "by_axis_percent": {"across c": 0.095, "along c": 0.306}, "linear_strain_over_the_dopants'_density_ang3": 2.45, "gap's_further_change_eV": 0.014}, "bands": {"method": "Each method is a self-consistent run in VASP 6.6.1 (our patched build) on the structure above, with a Gaussian smearing of 0.08 eV and no spin–orbit coupling. Our own script unfolds its orbitals by projecting them on the host's Bloch states. A doped cell's band edge is where most of the weight of the host's edge state has gone, so the dopant's own states may lie in the gap beyond it. Where the dopant splits degenerate states, an edge or valley is the mean of those that fold onto one k-point of the cell. Changes are from the same cell with no dopant, and an edge's own shift is against the mean potential at the cores of the host's atoms beyond the dopant's neighbours. A share on an atom is that of the weight within all the atoms' spheres. Carriers count as free where over half of their orbital (or 35%, if that gives a whole number of them) lies on the host's few states nearest the edge, or nearly all on its nearest dozen, and the edge itself holds some. Two filled orbitals that share one such state evenly count as one. The plane waves reach 330 eV, with the PAW files I_GW, Mo_sv and Se_GW. The undoped host's Fermi surface for that many carriers comes from fine k-meshes of its primitive cell, in the same method, at 0 K, and gives the rigid bands' values. The unfolded band's shift and slope at one pair of k-points then give the values with the dopant, and those with the same carriers in a uniform background in its place. Those points lie away from the array's Bragg planes, on HSE06's surface for the nearest of 0.5, 1, 2 or 3 carriers in the cell. An ordered array also slows an orbital just by mixing in the host's states that it folds nearby, as a random alloy wouldn't. So the slope is divided by that which the same mixture of up to 14 of the nearest would have in the rigid bands. The Fermi level and the edges keep the array's repulsion between those states, except among nearly level ones, whose mean is taken. The optical mass is ne²/ε₀ωp², with ωp unscreened, so a measured plasma edge lies lower by about √ε∞. It has no enhancement by phonons. None of these functionals has the carriers' dynamical screening, which narrows a real doped crystal's gap, and only the hybrid has part of their exchange. Levels are from the doped cell's valence edge, and their ranges are over the k-points that were run. The dopant's own are the states with over a quarter of their weight on it, within the energies that were looked at. For these levels, an edge that isn't well defined is taken as the undoped cell's, aligned by the potential at the cores, or, in a cell with no free carriers or partly filled band, as its lowest empty level, if that is higher.", "known_error": "The masses missed our check against measured plasma energies: for 10 pairs of host and dopant, HSE06's median error was 32%, and the meta-GGAs' 19 to 34%. In HSE06, Mo in In₂O₃ got no mass, and counts as a miss. P in Ge was within 1%, Sn in In₂O₃ about 10% too light, C in GaAs 45% too heavy, and Nb in SrTiO₃ 65% too light. Two labs' masses for Al in ZnO themselves differ by a factor of 1.8. The rise of the absorption edge, or of the Fermi level over the valence edge, missed our check: for 10 donors in oxides and GaN, HSE06's was always above the measured one, by a median of 0.24 eV, or 82%, and the meta-GGAs' by 0.23 to 0.29 eV. It had the right order in 39 of the 41 pairs of one lab's samples that differ by over 0.05 eV. The gap's narrowing by carriers missed our check: for Si in β-Ga₂O₃ and Zn in GaAs, HSE06 gave only about 12% of that inferred from measurements, and the meta-GGAs about 5%. Which of a dopant's carriers are bound, and its own levels, weren't checked against measurements, and one dopant in a cell can't be a mixture of charge states. Mo on 6.25% of In₂O₃'s In sites has no free electrons here in HSE06, though measured Mo-doped films have 2 to 5×10²⁰ cm⁻³. In our tests on F in ZnO and Al in Si, a cutoff of 620 eV with finer grids moved the meta-GGAs' change of gap, Fermi level and mass by at most 1%. For Al in 54 atoms of Si, a finer k-mesh moved HSE06's by 3%, 1% and under 1%. The array's shape matters. For 147 dopants in two shapes of cell, scaled to one concentration, r²SCAN's change of gap differed by a median of 0.012 eV (28% of it), and for one in ten by over 0.04 eV, or more than its own size. Between two shapes of cell, for 120 donors and acceptors in r²SCAN, the dopant's effect on the Fermi level differed by a median of 0.006 eV (2% of its depth), and for one in ten by over 0.04 eV (9%). Its effect on the mass differed by under 4% of the mass for nine in ten. ", "HSE06, a screened hybrid": {"k_mesh": "2×2×2, shifted off Γ", "spin": "It was started with a moment, and the array's moments are all parallel. An edge's level is the two spins' mean.", "outcome": "The dopant mixes so strongly with the host's conduction band that its electrons are neither clearly free nor clearly bound, so they are given no number, Fermi level or mass.", "moment_bohr_magnetons": {"in_the_dopant's_sphere": 0.03, "in_its_neighbours'": 0.96}, "undoped_gap_eV": 1.388, "conduction_edge": {"note": "It isn't well defined, since the dopant spreads its weight over levels that lie well apart.", "split_in_the_majority_spin_between": [{"shift_eV": -0.367, "weight_percent": 25}, {"shift_eV": -0.011, "weight_percent": 67}]}, "valence_edge": {"shift_eV": -0.021, "weight_kept_percent": 99, "on_the_dopant_percent": 0.2, "minority_spin_over_majority_eV": 0.046}, "next_valleys": [{"band": "conduction", "at": "0.25 of the way from K to H", "from_the_edge_when_undoped_eV": 0.17, "change_eV": null}, {"band": "valence", "at": "K", "from_the_edge_when_undoped_eV": 0.272, "change_eV": -0.016}], "impurity_bands_in_the_gap": [{"spin": "majority", "mean_eV": 1.27, "range_eV": [1.03, 1.34], "filled_percent": 50, "on_the_dopant_percent": 8, "on_its_neighbours_percent": 56, "can_hold_electrons": 2}], "energies_looked_at_eV": [-1.2, 2.4]}, "r²SCAN, a meta-GGA": {"k_mesh": "5×5×5, through Γ", "spin": "It was started with a moment, and the array's moments are all parallel. An edge's level is the two spins' mean.", "outcome": "Each dopant gives 1 free electron to the host's conduction band, or 6.7×10²⁰ cm⁻³.", "undoped_gap_eV": 0.998, "gap_change_eV": -0.061, "conduction_edge": {"shift_eV": -0.082, "weight_kept_percent": 86, "on_the_dopant_percent": 2.6, "split_in_the_majority_spin_between": [{"shift_eV": -0.16, "weight_percent": 41}, {"shift_eV": -0.009, "weight_percent": 53}], "minority_spin_over_majority_eV": 0.008}, "valence_edge": {"shift_eV": -0.02, "weight_kept_percent": 99, "on_the_dopant_percent": 0.2, "minority_spin_over_majority_eV": 0.004}, "next_valleys": [{"band": "conduction", "at": "0.25 of the way from K to H", "from_the_edge_when_undoped_eV": 0.179, "change_eV": 0.089}, {"band": "valence", "at": "K", "from_the_edge_when_undoped_eV": 0.323, "change_eV": -0.013}], "free_electrons": {"undoped_in_a_uniform_background": {"gap_change_eV": -0.002, "fermi_level_above_the_conduction_edge_eV": 0.133, "optical_mass_in_electron_masses": 0.67, "unscreened_plasma_energy_eV": 1.18}, "undoped_with_rigid_bands": {"fermi_level_above_the_conduction_edge_eV": 0.132, "optical_mass_in_electron_masses": 0.674, "optical_mass_by_axis": {"across c": 0.712, "along c": 0.608}, "unscreened_plasma_energy_eV": 1.17, "states_at_the_fermi_level_per_eV_cm3": 8.1e+21}, "rigid_bands'_change_with_spin_orbit_coupling": {"fermi_level's_depth_eV": -0.001, "optical_mass_percent": 0}}, "notes": ["We couldn't follow the unfolded band at the sampled k-points, where the dopant mixes strongly with it or another band crosses it, so it's given no Fermi level or mass."]}, "TASK, a meta-GGA made for band gaps": {"k_mesh": "5×5×5, through Γ", "spin": "It was started with a moment, and the array's moments are all parallel. An edge's level is the two spins' mean.", "outcome": "The dopant mixes so strongly with the host's conduction band that its electrons are neither clearly free nor clearly bound, so they are given no number, Fermi level or mass.", "moment_bohr_magnetons": {"cell": 0.87, "in_the_dopant's_sphere": 0.03, "in_its_neighbours'": 0.81}, "undoped_gap_eV": 1.223, "conduction_edge": {"note": "It isn't well defined, since the dopant spreads its weight over levels that lie well apart.", "split_in_the_majority_spin_between": [{"shift_eV": -0.259, "weight_percent": 26}, {"shift_eV": -0.041, "weight_percent": 54}, {"shift_eV": 0.042, "weight_percent": 14}]}, "valence_edge": {"shift_eV": -0.018, "weight_kept_percent": 99, "on_the_dopant_percent": 0.2, "minority_spin_over_majority_eV": 0.031}, "next_valleys": [{"band": "conduction", "at": "0.25 of the way from K to H", "from_the_edge_when_undoped_eV": 0.032, "change_eV": null}, {"band": "valence", "at": "K", "from_the_edge_when_undoped_eV": 0.33, "change_eV": -0.013}], "impurity_bands_in_the_gap": [{"spin": "majority", "mean_eV": 1.18, "range_eV": [0.97, 1.29], "filled_percent": 45, "on_the_dopant_percent": 8, "on_its_neighbours_percent": 54, "can_hold_electrons": 2}], "energies_looked_at_eV": [-1.2, 2.1]}, "LAK, a meta-GGA made for gaps and bonding": {"k_mesh": "5×5×5, through Γ", "spin": "It was started with a moment, and the array's moments are all parallel. An edge's level is the two spins' mean.", "outcome": "The dopant mixes so strongly with the host's conduction band that its electrons are neither clearly free nor clearly bound, so they are given no number, Fermi level or mass.", "moment_bohr_magnetons": {"cell": 0.79, "in_the_dopant's_sphere": 0.02, "in_its_neighbours'": 0.75}, "undoped_gap_eV": 1.062, "conduction_edge": {"note": "It isn't well defined, since the dopant spreads its weight over levels that lie well apart.", "split_in_the_majority_spin_between": [{"shift_eV": -0.23, "weight_percent": 31}, {"shift_eV": -0.012, "weight_percent": 61}]}, "valence_edge": {"shift_eV": -0.021, "weight_kept_percent": 99, "on_the_dopant_percent": 0.2, "minority_spin_over_majority_eV": 0.032}, "next_valleys": [{"band": "conduction", "at": "0.25 of the way from K to H", "from_the_edge_when_undoped_eV": 0.172, "change_eV": null}, {"band": "valence", "at": "K", "from_the_edge_when_undoped_eV": 0.315, "change_eV": -0.015}]}}, "run_times": ["PBEsol relaxation of a doped cell in VASP, 6 runs (72 atoms): 638 to 1,469 s each on 8 vCPUs (AMD EPYC, Intel Xeon).", "r²SCAN+rVV10 relaxation of a doped cell in VASP, 3 runs (72 atoms): 1,080 to 5,539 s each on 32 vCPUs (AMD EPYC).", "r²SCAN bands of the doped cell in VASP, 2 runs (72 atoms): 1,580 to 3,473 s each on 32 vCPUs (Intel Xeon).", "r²SCAN+rVV10 stress of the doped cell in VASP (72 atoms): 5,445 s on 32 vCPUs (AMD EPYC).", "r²SCAN+rVV10 stress of the undoped cell in VASP (72 atoms): 1,333 s on 32 vCPUs (AMD EPYC).", "r²SCAN bands of the undoped cell in VASP (72 atoms): 1,188 s on 32 vCPUs (AMD EPYC).", "r²SCAN bands of the undoped cell with carriers in a uniform background in VASP (72 atoms): 1,069 s on 32 vCPUs (AMD EPYC).", "TASK bands of the doped cell in VASP (72 atoms): 2,274 s on 32 vCPUs (Intel Xeon).", "TASK bands of the undoped cell in VASP (72 atoms): 948 s on 32 vCPUs (AMD EPYC).", "TASK bands of the undoped cell with carriers in a uniform background in VASP (72 atoms): 1,104 s on 32 vCPUs (AMD EPYC).", "LAK bands of the doped cell in VASP (72 atoms): 3,147 s on 32 vCPUs (AMD EPYC).", "LAK bands of the undoped cell in VASP (72 atoms): 1,325 s on 32 vCPUs (AMD EPYC).", "LAK bands of the undoped cell with carriers in a uniform background in VASP (72 atoms): 1,342 s on 32 vCPUs (AMD EPYC).", "HSE06 bands of the doped cell in VASP (72 atoms): 14,209 s on 32 vCPUs (AMD EPYC).", "HSE06 bands of the undoped cell in VASP (72 atoms): 5,529 s on 32 vCPUs (AMD EPYC).", "HSE06 bands of the undoped cell with carriers in a uniform background in VASP (72 atoms): 6,894 s on 32 vCPUs (AMD EPYC)."]}